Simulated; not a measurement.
{"formula": "C6H4Ag2N8", "space_group": "Pna2_1", "property": "point defect", "of": {"defect": "H vacancy", "site": ["H", "4a", 0.1472, 0.7795, 0.2559]}, "method": {"name": "r²SCAN+rVV10 supercell at one k-point, searched from several starting structures in PBEsol, corrected for its size, and set against HSE06's band edges", "program": "VASP 6.6.1, with our DFT code for the band edges and the permittivity, our DFT code for the search for higher spins, and pydefect 0.10.1 for the correction"}, "notes": ["The remaining notes are on the crystal's structure and ground state.", "r²SCAN makes azides too stable beside N₂. So an azide can seem stable though the real one would release energy by giving off N₂.", "The gap in r²SCAN+rVV10 is typically 20 to 30% too narrow, by our tests."], "caution": "Some of these results are doubtful; see the notes after them.", "structure": {"cell": {"a": 12.65, "b": 3.493, "c": 19.871}, "sites": [["Ag", "4a", 0.1447, 0.1579, 0], ["Ag", "4a", 0.15, 0.7929, 0.3896], ["C", "4a", 0.1386, 0.6438, 0.6753], ["C", "4a", 0.1427, 0.3927, 0.7907], ["C", "4a", 0.1543, 0.9729, 0.1542], ["C", "4a", 0.1883, 0.7113, 0.6145], ["C", "4a", 0.1969, 0.9052, 0.2173], ["C", "4a", 0.1964, 0.4846, 0.7281], ["N", "4a", 0.0079, 0.6694, 0.0359], ["N", "4a", 0.0194, 0.2742, 0.8595], ["N", "4a", 0.0374, 0.3787, 0.7966], ["N", "4a", 0.0693, 0.305, 0.5036], ["N", "4a", 0.1101, 0.2265, 0.8917], ["N", "4a", 0.1491, 0.2803, 0.4725], ["N", "4a", 0.1889, 0.2986, 0.8491], ["N", "4a", 0.2103, 0.1219, 0.1032], ["H", "4a", 0.0558, 0.7122, 0.6817], ["H", "4a", 0.0734, 0.8957, 0.1426], ["H", "4a", 0.1461, 0.8384, 0.573], ["H", "4a", 0.1472, 0.7795, 0.2559]], "relaxed_in": "r²SCAN+rVV10", "starting_structure": "a measured one from the Crystallography Open Database"}, "values": {"host_band_gap_eV": 2.84, "stable_charges": null, "transition_levels": [{"charges": "+1/0", "above_valence_band_eV": null, "below_conduction_band_eV": null}, {"charges": "0/-1", "above_valence_band_eV": null, "below_conduction_band_eV": null}], "formation_energy_with_fermi_level_at_valence_band_top_eV": {"+1": null, "0": null, "-1": 3.35}, "formation_energy_with_fermi_level_in_mid_gap_eV": null, "growth_for_these_energies": {"chemical_potentials_from_elements_at_0_K_eV": {"H": -0.58}, "in_equilibrium_with": ["the phases into which the crystal would decompose, in its place", "elemental C", "solid C₃H₆N₆"]}, "unpaired_electrons": {"+1": null, "0": null, "-1": 0}}, "ground_state": {"method": "r²SCAN+rVV10", "program": "our DFT code", "energy_above_hull_meV_per_atom": 359, "magnetic_order": "none"}, "notes_on_the_results": {"notes": ["Charges from +3 to −1 were calculated, in a supercell of 240 atoms whose images lie 10.5 Å apart. There, at one mean-value k-point, away from Γ, VASP relaxed eleven defect structures with PBEsol, and then, with r²SCAN+rVV10, the best at each charge that the defect held. A relaxation stops, often at its first step in the second functional, once it is predicted to gain under 4 meV more in the first or 8 meV in the second, and that gain is counted. One that runs out of steps may have up to 50 meV left. The size correction (after Kumagai and Oba) uses a static permittivity taken as 4.9 to 6.0 by axis. In our DFT code's perturbation theory with r²SCAN a polar vibration is too near zero in frequency to fix the permittivity, and that vibration is taken as real and very soft. Of the two sites on which it settled, it is on the one that is lowest at a charge of +1, by 0.57 eV in PBEsol. Its other charges were started only there, and on another site its levels may differ. Of the four sites that H has, only three were calculated.", "Aligned by the mean electrostatic potential, HSE06's valence-band top lies 0.52 eV below r²SCAN+rVV10's, and its conduction-band bottom 0.43 eV above r²SCAN+rVV10's, whose gap is 1.89 eV with the supercell's settings. Unless it is said below, a deep level stays put while those edges move, so its depth changes by that edge's shift.", "At a charge of +1, its nearest C (at first 1.08 Å away) moves about 0.1 Å inwards. At a charge of 0, with one unpaired electron and 63% of the atoms' spin on one Ag and one C, its nearest C (at first 1.08 Å away) moves about 0.1 Å inwards. At a charge of −1, one Ag atom nearby moves 1.5 Å towards the site, and then has 1 C at 2.13 Å and 2 N at 2.29 to 2.54 Å.", "By these energies the crystal can't form from H₂ and N₂ at 1000 K and 1 bar (−0.71 eV for H and −1.03 eV for N), so, of the growths that its competing phases allow, the one that needs the least of those gases is taken, whether or not it is the best. These energies put the crystal 350 meV per atom above its competing phases of other formulas, so it is taken as level with them, which narrows the chemical potentials' range or fixes them.", "Where a closed shell's last filled and first empty orbitals lay close in energy and were at least partly localised, our DFT code relaxed it in r²SCAN+rVV10 both without spin and as a triplet. For the charge of +1, where they lay 0.10 eV apart, the triplet puts a hole into the valence band, and so isn't counted as a state of the defect; its total energy is 0.08 eV higher than the closed shell's. With the true, wider gap the defect might hold such a triplet, so the spin at +1 is unsure in r²SCAN+rVV10. No state with opposed spins and no net moment was sought.", "It didn't settle on every site, so a lower one may have been missed.", "This method gives each carrier all of its band edge's move from r²SCAN to HSE06, or none of it, though a carrier may really take a part. Carriers that several atoms near the defect share are given none, which may leave the calculated state too low at a charge of +1. So the energy at a charge of +1 turns on that, and isn't settled. That leaves the list of stable charges and the level (+1/0) unsettled.", "These numbers aren't settled, and are only for information. With the Fermi level at the valence-band top, the formation energy came out at 1.48 eV at a charge of +1.", "No growth is in equilibrium with so unstable a crystal. Its own atoms' chemical potentials are on average 0.35 eV higher than those that are used, and one element's may be many times that, which would shift the formation energies, but not the levels.", "By this method, the last hole at a charge of +1 is bound hardly more deeply, if at all, than one that traps itself in the perfect crystal, which gains 0.60 eV with its self-interaction avoided. So it may belong or pass to the host, and that charge may not be stable. Only the nearest neighbours are listed, so longer bonds may be left out. HSE06 often makes so wide a gap too narrow, by a few tenths of an eV or, in the widest, by over 2 eV, so levels may lie further from one edge or both than is given, and one just inside the true gap may be missed. The edges' error also passes into the formation energies of charged states, and of those with a shallow or localised carrier.", "Separate calculations, on this crystal or similar ones, suggest that, at a charge of 0, the vacancy may have a lower structure than this search found, in which an atom of another element has left its own site for the empty one. So the values that this is estimated to change most aren't given, and others may be off by some tenths of an eV. The other values and notes are for the structures that were found, which may persist behind a barrier that wasn't calculated.", "The remaining notes are on the crystal's structure and ground state.", "Its volume ends 5% smaller than in the measured structure from which it began."], "on_the_method": {"known_error": "This sort of defect wasn't checked systematically, but donors' levels deeper than 0.1 eV were 0.4 eV from measured ones on average, and anion vacancies' 0.6 eV; formation energies were 0.5 eV off for Schottky and Frenkel pairs, nearly all in halides, and a like calculation of neutral oxygen vacancies was 0.8 eV off."}}, "run_times": {"this_property": ["Our DFT code, r²SCAN single point, 2 runs (80 atoms): 19 s (12 k-points) and 85 s (54 k-points) on 16 vCPUs (Intel Xeon).", "Our DFT code, r²SCAN single point with band energies, 3 runs (80 atoms): from 30 s (12 k-points, bands at 8 k-points) to 48 s (24 k-points, bands at 4 k-points) on 16 vCPUs (Intel Xeon), summing to 2.0 min.", "Our DFT code, HSE06 single point with band energies (80 atoms, 10 k-points, bands at 2 k-points): 6.5 min on 32 vCPUs (Intel Xeon).", "Our DFT code, r²SCAN DFPT Γ-point phonons, permittivity and Born charges with their ground state (80 atoms, 20 k-points, further k-points of its own for the field's response): 26 min on 16 vCPUs (Intel Xeon).", "pydefect, finite-size charge corrections, 12 runs: 3 to 6 s each on 4 vCPUs, summing to 45 s.", "Our DFT code, r²SCAN+rVV10 relaxation of a supercell's atoms, to compare its spins (239 atoms, 1 k-point, 6 steps): 8.4 min on 4 vCPUs (Intel Xeon).", "Our DFT code, r²SCAN+rVV10 relaxation of a supercell's atoms, to compare its spins (239 atoms, 1 k-point, spin-polarised, 13 steps): 30 min on 16 vCPUs (Intel Xeon).", "Its runs, timed or not, include those on the perfect crystal, and any on an element, but not those behind its hull of competing phases."]}}